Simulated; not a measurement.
{"material": "amorphous Hf₉₁La₉ oxide", "nominal_atomic_percent": {"Hf": 30.8, "La": 3.05, "O": 66.16}, "how_its_cells_were_made": "The learned potential PET-MAD-S 1.6 cooled 6 melts of about 100 atoms (starting temperature 4200 to 4500 K) at 93 to 99 K/ps, with its pressure corrected to DFT's, to 45% of their starting temperature, and then to 300 K in a few ps. VASP, in r²SCAN+rVV10 without spin, then relaxed each glass's atoms and volume at 0 K. Springs kept the hot anions from pairing. So fast a quench leaves more disorder than a real glass has, and the composition may really crystallise or unmix.", "cell": "Number 3 of 6. One cell's values scatter about the glass's.", "atoms_in_the_cell": {"Hf": 30, "La": 4, "O": 66}, "structure": {"method": "A learned potential's quench, last relaxed in r²SCAN+rVV10 by our DFT code.", "cubic_cell_side_angstrom": 10.913, "positions_angstrom": {"Hf": [[3.32, 3.33, 4.46], [1.67, 9.05, 9.25], [9.71, 6.0, 1.69], [5.9, 4.63, 2.11], [5.06, 10.84, 3.37], [2.68, 9.13, 5.14], [0.63, 0.66, 5.83], [7.21, 9.08, 9.35], [3.03, 2.87, 1.16], [1.55, 1.25, 9.61], [10.87, 6.38, 9.45], [0.33, 6.42, 5.24], [5.98, 2.01, 5.9], [0.86, 3.74, 7.29], [9.1, 1.04, 7.76], [9.93, 8.83, 7.34], [3.28, 6.75, 7.58], [10.13, 3.26, 10.83], [0.27, 3.4, 3.82], [4.47, 10.68, 10.63], [7.13, 5.22, 10.06], [1.92, 5.94, 1.95], [7.22, 9.03, 1.91], [7.0, 2.04, 0.55], [4.48, 7.32, 0.04], [6.15, 5.22, 6.33], [4.13, 10.55, 7.38], [9.79, 10.72, 10.89], [8.12, 4.79, 4.19], [10.15, 8.77, 3.43]], "La": [[8.53, 1.01, 3.47], [4.19, 3.51, 8.72], [1.56, 0.13, 2.36], [6.79, 8.48, 5.41]], "O": [[10.51, 8.38, 9.37], [4.63, 3.8, 5.99], [2.9, 8.76, 7.52], [7.21, 3.55, 5.57], [8.25, 9.49, 0.2], [9.22, 3.15, 3.91], [9.21, 5.54, 10.6], [0.08, 4.25, 9.16], [7.75, 6.21, 5.69], [4.37, 1.65, 4.39], [4.99, 6.83, 6.5], [6.17, 0.71, 10.28], [7.97, 5.02, 2.12], [4.34, 6.24, 9.26], [8.28, 9.49, 3.72], [2.5, 4.92, 7.38], [0.5, 6.52, 0.57], [6.38, 4.62, 8.26], [8.87, 10.39, 8.98], [7.35, 1.53, 7.29], [0.58, 10.23, 7.8], [2.51, 0.03, 6.09], [7.26, 7.13, 9.5], [10.01, 8.09, 5.36], [2.53, 4.61, 0.51], [4.67, 9.65, 5.62], [3.48, 1.88, 10.34], [1.11, 2.19, 0.44], [10.28, 10.23, 1.99], [10.72, 4.09, 1.75], [9.87, 5.73, 3.77], [5.74, 8.95, 0.29], [3.22, 8.92, 10.67], [10.55, 2.12, 6.92], [10.84, 4.52, 5.69], [10.33, 1.53, 9.55], [0.67, 7.34, 3.07], [6.04, 6.14, 0.71], [3.24, 9.81, 3.38], [8.16, 3.3, 10.28], [0.03, 1.31, 3.98], [6.59, 0.46, 4.75], [6.7, 2.75, 2.41], [1.85, 7.03, 9.17], [5.75, 8.87, 3.23], [8.87, 7.74, 2.08], [0.91, 10.43, 10.69], [6.08, 5.3, 3.97], [4.73, 1.51, 7.42], [3.56, 6.89, 1.73], [2.98, 10.79, 9.08], [4.08, 3.91, 2.62], [1.78, 4.94, 3.79], [2.08, 2.39, 8.13], [5.69, 3.65, 0.08], [0.83, 9.83, 4.47], [5.41, 9.67, 8.66], [2.04, 2.43, 2.88], [2.16, 7.21, 5.6], [9.59, 10.72, 6.22], [7.95, 8.68, 7.44], [6.73, 0.11, 2.01], [1.68, 2.69, 5.45], [4.04, 0.6, 1.57], [10.72, 6.75, 7.36], [9.04, 1.49, 0.91]]}}, "density": {"method": "The volume that VASP's r²SCAN+rVV10 gave after the learned potential's quench.", "known_error": "It was 4% from the measured density (root mean square) in 45 oxide glasses and dense films.", "g_per_cm3": 8.9}, "thermal_conductivity": {"method": "Calculated by the harmonic theory of Allen and Feldman, in r²SCAN+rVV10 without spin, by our plane-wave PAW DFT code. That relaxed the cell's atoms again at its volume, to 0.003 eV/Å, and found its force constants by perturbation theory, at 500 eV and Γ. They were interpolated to 4×4×4 wavevectors, with the long-ranged forces of the Born charges. A mode's diffusivity sums its couplings to the others by the heat flux, and we gave that sum's delta function a Gaussian's standard deviation of 1.1 meV, which is four spacings of the lower half of the modes. The modes have Bose–Einstein statistics, and the structure is frozen at every temperature. Anharmonicity, the long free paths of sound waves, any electrons' heat and a film's interfaces are left out.", "known_error": "It usually reads low, and it failed its check on films. For about 55 bulk oxide glasses at room temperature, it gave a median 0.8 of the measured value, and 0.65 to 1.1 for eight in ten. About a quarter of those were measured as diffusivities, which we multiplied by our own heat capacities. For 19 oxide and nitride films the median was 0.8 too, but that range was 0.5 to 1.6, and it predicted the changes between one laboratory's films no better than assuming none. In–Zn and In–Ga–Zn oxides read 0.45 to 0.75, and no oxide of Hf or Zr could be checked. Other temperatures are nearly unchecked, and the cold values can be much lower still, as Si₃N₄'s was at 100 K.", "at_300_k_w_per_m_k": 0.806, "along_x_y_and_z_at_300_k_w_per_m_k": [0.822, 0.807, 0.788], "by_temperature_w_per_m_k": {"100 K": 0.412, "150 K": 0.558, "200 K": 0.669, "250 K": 0.749, "300 K": 0.806, "400 K": 0.877, "500 K": 0.916, "600 K": 0.94}}, "dielectric_response": {"method": "Perturbation theory in r²SCAN+rVV10 by our DFT code, on a shifted 2×2×2 mesh, with the ions' part from the harmonic modes at Γ. One soft mode can dominate that part in a cell.", "known_error": "These weren't themselves checked against measurements. In 356 oxide cells both constants were a median 2% above those of a method in VASP, whose static constant erred by about 25% against measured oxides. That one was 1.6 to 1.8 times too high for five of nine films with much La or Zr, and only 0.4 to 0.6 of the four highest measured constants, those of Nb₂O₅, SrTa₂O₆, LaLuO₃ and a bismuth borate.", "electronic_dielectric_constant": 4.29, "static_dielectric_constant": 21.0, "mean_born_charges_e": {"Hf": 4.91, "La": 4.29, "O": -2.49}}, "run_times": ["r²SCAN+rVV10 relaxation, perturbation theory with a field and Allen–Feldman sums in our DFT code (100 atoms): 993 s on 16 vCPUs (AMD EPYC)."]}